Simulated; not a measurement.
{"material": "amorphous SiO₂/largely crystalline HfO₂ with an oxide layer of Zr, at 10.9×10¹⁴ cations/cm²", "family": "thinner and thicker dipole layers between amorphous silica and largely crystalline hafnia", "design": {"dopant": "Zr", "codopant": null, "share": 50, "cations": 12}, "added_cations_1e14_per_cm2": {"Zr": 10.88}, "method": "Learned potentials made this structure. NEP89 quenched the two films, and PET-MAD relaxed them, and then, with every mass set to 25 u, melted the middle of the stack at 5000 K, held it at 3200 K for 4.5 ps, cooled it to 1400 K in 9 ps and then to 100 K, and relaxed it. r²SCAN at 500 eV (PAW, Γ point, dipole correction) then relaxed it for up to 12 steps, towards 0.12 eV/Å. Atoms tagged 0 stayed where the potentials put them, and those tagged 2 moved as one body. The undoped stacks' and crystalline oxides' values were calculated beforehand in the DFT code, with the same PAW files. A threshold shift is the vacuum step of a blank, which is the same stack with a layer of HfO₂, less this stack's. The blank's layer has as many cations as this one. What HSE06 adds to the blank is taken from a blank with eight. No cell was tested for whether bonds still join the silica to the hafnia.", "check_against_measurements": "At this dose the method failed its check. With La, Al and Y, mean shifts from the blank were 0.37 V off, where predicting no shift gives 0.29, though the three came out in the measured order. From the stack with no layer, which wasn't the check's zero, they were 0.20 V off. The measured values were interpolated or scaled from other doses, and the other elements and quantities are unchecked at this one. No measured shift was compared for Zr.", "limits": "There is no silicon channel, gate metal or fixed charge, and the layer was put at the interface by hand. The potentials have no explicit long-range electrostatics. PET-MAD's energies favour large dipoles more than r²SCAN's do, so it probably exaggerates differences between layers. The slab's free faces can set its gap. The melt's height is fixed by an assumed volume for each oxide, which the added thickness mostly repeats.", "note": "This is one small glass. Its step scatters from glass to glass by 0.6 to 1.2 V, depending on the layer, so only the mean of many is a prediction. A state's shares are as the DFT code divides it among the atoms, and another division would give other shares.", "zero_of_the_shifts": "The blank only adds HfO₂ to HfO₂, which should shift nothing, yet its vacuum step lies 0.41 ± 0.05 V from that of the stack with no layer, for an unknown cause. So the zero of these shifts is unsure by about that much, and those from the blank were mostly more negative than the measured ones. This layer's mean shift is negative from the blank and positive from the stack with no layer, so the calculation doesn't show which way it moves a threshold.", "threshold_shift_of_all_cells_V": {"mean": -0.118, "standard_error": 0.066, "cells": 128, "mean_from_the_stack_with_no_layer": 0.292}, "r2SCAN": {"vacuum_step_hafnia_less_silica_eV": -0.351, "slab_gap_eV": 3.742, "highest_filled_state_shares": {"Si": 0.0, "O": 0.95, "Hf": 0.05, "Zr": 0.0}, "lowest_empty_state_shares": {"Si": 0.0, "O": 0.36, "Hf": 0.29, "Zr": 0.34}, "threshold_shift_V": -0.998, "largest_force_left_eV_per_angstrom": 0.07, "dopants": {"Zr": {"effective_coordination_number": 5.6, "oxygen_bond_angstrom": 2.097, "share_of_its_oxygens_on_Si": 0.19, "share_of_its_oxygens_on_Hf": 0.67}}, "Si_O_Si_bridges": 44, "oxygens_on_one_Si": 8, "O_O_bonds": 0}, "structure_from_the_learned_potentials": {"cell_angstrom": [10.5, 10.5, 31.0], "elements": "Si O Si Si Si O O O O Si O O Si O O O O O Si O O Si O O Si Si O Si O Si O O O O Si O O Si O Si O O O Si Si O Si Si Si O Si O O O Si O O O O O O O O Si O O O O O Si O O O Hf Hf Hf Hf Hf Hf O Hf O Hf O O O O O Hf Hf O O O O Hf O O O Hf O O O O O Hf O O O O Hf Hf Hf Hf O O O O O O O O Hf O Hf O O O Hf O O O O Hf O O O O Hf O Hf O O Hf O Zr Zr Zr O Zr O O Zr O Zr O O Zr O O O O Zr Zr O O O O Zr O O O O O Zr O O O Zr O O", "tags": "111101100011101111100011001001100010010001111001001111000110010000110111121221211111212122211222211112121211212212112211112112211122112222221222111111111111111111111111111111111111", "positions_angstrom": [[8.779, 8.694, 12.161], [8.62, 10.257, 12.074], [6.124, 7.514, 11.942], [2.185, 7.105, 9.696], [8.864, 7.868, 6.595], [10.173, 1.931, 12.029], [1.145, 6.002, 10.25], [5.533, 2.681, 6.932], [7.373, 4.471, 6.292], [2.384, 2.802, 9.148], [3.211, 7.724, 15.521], [9.348, 3.93, 10.569], [5.072, 4.731, 11.934], [10.433, 10.126, 8.823], [3.789, 9.882, 10.478], [8.695, 1.267, 9.981], [9.059, 7.968, 10.665], [3.402, 1.868, 9.966], [7.891, 7.396, 9.63], [9.747, 3.645, 5.644], [7.304, 3.575, 8.737], [9.928, 2.061, 6.024], [3.517, 4.938, 12.309], [0.71, 8.07, 15.509], [4.35, 5.27, 9.052], [6.373, 3.944, 7.443], [2.7, 9.625, 13.104], [0.784, 9.171, 7.811], [3.167, 4.187, 8.933], [2.178, 4.798, 13.149], [2.251, 4.197, 14.616], [6.188, 0.344, 5.914], [8.029, 0.079, 7.759], [1.421, 7.861, 8.497], [0.153, 3.236, 11.214], [2.064, 2.247, 7.685], [4.922, 0.519, 8.266], [5.999, 1.792, 12.372], [10.311, 8.581, 6.674], [8.949, 4.845, 6.425], [3.718, 6.763, 9.132], [1.63, 6.303, 13.484], [10.152, 8.336, 12.879], [8.551, 4.464, 9.28], [4.494, 0.694, 9.857], [1.906, 10.106, 7.128], [2.13, 1.106, 6.551], [8.768, 1.255, 11.596], [5.07, 1.144, 6.766], [5.334, 5.141, 7.784], [3.379, 9.001, 11.787], [4.723, 8.218, 12.255], [5.653, 1.099, 10.933], [7.903, 5.821, 9.815], [7.746, 10.481, 6.153], [3.649, 1.097, 5.968], [9.071, 6.394, 5.92], [5.203, 4.825, 10.339], [5.51, 0.883, 13.638], [9.815, 1.931, 7.653], [0.899, 1.515, 5.553], [5.417, 3.29, 12.527], [9.45, 4.824, 7.982], [9.256, 0.728, 8.592], [8.181, 7.773, 8.08], [7.981, 8.925, 5.714], [2.28, 7.98, 11.1], [7.591, 2.047, 12.327], [8.751, 1.072, 5.436], [5.148, 1.01, 15.245], [6.483, 7.81, 10.346], [1.034, 2.837, 9.96], [5.344, 2.612, 18.098], [7.048, 9.151, 25.135], [4.548, 4.634, 18.226], [8.798, 6.566, 24.036], [5.295, 1.315, 24.033], [3.476, 4.779, 21.523], [5.295, 6.564, 24.037], [8.586, 3.788, 21.133], [6.962, 5.105, 21.386], [8.571, 8.821, 21.838], [9.017, 2.106, 20.068], [5.582, 9.793, 18.033], [1.794, 10.446, 25.504], [7.115, 6.756, 19.971], [0.05, 5.158, 23.556], [1.75, 6.164, 21.837], [0.047, 9.153, 25.136], [1.795, 6.565, 24.04], [0.043, 10.407, 23.551], [2.081, 1.068, 21.774], [1.755, 3.644, 21.613], [3.544, 10.402, 23.549], [0.047, 3.901, 25.137], [7.047, 2.428, 23.745], [1.794, 2.751, 25.561], [5.21, 6.333, 21.796], [10.39, 4.91, 17.989], [3.741, 0.821, 19.827], [10.408, 5.442, 15.915], [8.798, 8.002, 25.563], [9.303, 10.009, 17.098], [5.295, 10.443, 25.506], [7.417, 0.034, 17.985], [0.047, 7.684, 23.745], [0.156, 3.535, 19.687], [5.277, 6.65, 18.125], [8.794, 10.444, 25.51], [3.58, 10.123, 21.522], [8.797, 1.316, 24.035], [3.547, 9.151, 25.134], [8.987, 7.69, 20.3], [1.796, 8.005, 25.564], [5.349, 1.029, 21.892], [5.4, 9.08, 21.118], [7.048, 10.401, 23.55], [3.545, 7.677, 23.748], [2.296, 8.667, 21.506], [3.417, 8.587, 19.221], [1.289, 6.614, 17.771], [5.087, 7.44, 20.0], [0.046, 2.435, 23.742], [1.889, 2.142, 20.118], [0.245, 8.557, 19.501], [7.047, 7.678, 23.746], [8.793, 5.193, 25.507], [1.814, 7.41, 20.098], [8.715, 1.152, 21.778], [8.826, 6.196, 21.877], [5.296, 2.751, 25.56], [3.542, 5.15, 23.554], [0.003, 4.79, 21.471], [5.273, 3.729, 21.811], [7.044, 5.152, 23.552], [3.545, 2.428, 23.746], [5.294, 5.192, 25.51], [3.545, 3.9, 25.137], [8.798, 2.752, 25.563], [1.793, 1.317, 24.032], [0.027, 6.048, 19.923], [5.296, 8.002, 25.56], [7.046, 3.899, 25.135], [1.796, 5.194, 25.516], [2.232, 9.43, 15.078], [10.496, 8.338, 17.402], [5.328, 2.369, 20.24], [0.485, 3.134, 17.073], [0.247, 6.632, 12.011], [7.68, 6.672, 15.739], [9.28, 5.684, 12.869], [7.231, 10.181, 21.425], [5.994, 5.961, 12.452], [3.638, 10.243, 18.036], [6.558, 1.031, 16.119], [7.064, 1.218, 19.782], [7.105, 3.036, 16.815], [5.995, 4.706, 16.774], [3.495, 6.024, 19.856], [0.214, 1.067, 19.429], [7.918, 9.313, 19.46], [8.758, 5.352, 14.759], [1.949, 6.258, 15.796], [6.161, 4.38, 19.642], [2.386, 1.637, 17.922], [8.421, 4.524, 17.808], [1.65, 9.723, 17.297], [2.484, 2.74, 16.104], [9.032, 7.094, 18.099], [7.956, 3.592, 15.11], [7.394, 8.106, 12.762], [4.36, 2.407, 15.453], [4.054, 10.403, 15.827], [7.205, 6.222, 17.609], [2.93, 4.65, 17.019], [0.989, 4.163, 12.243], [8.571, 1.846, 17.918], [0.268, 1.091, 17.336], [3.533, 3.459, 19.816], [1.386, 1.081, 15.495]]}, "structure_after_r2SCAN": {"cell_angstrom": [10.5, 10.5, 31.0], "elements": "Si O Si Si Si O O O O Si O O Si O O O O O Si O O Si O O Si Si O Si O Si O O O O Si O O Si O Si O O O Si Si O Si Si Si O Si O O O Si O O O O O O O O Si O O O O O Si O O O Hf Hf Hf Hf Hf Hf O Hf O Hf O O O O O Hf Hf O O O O Hf O O O Hf O O O O O Hf O O O O Hf Hf Hf Hf O O O O O O O O Hf O Hf O O O Hf O O O O Hf O O O O Hf O Hf O O Hf O Zr Zr Zr O Zr O O Zr O Zr O O Zr O O O O Zr Zr O O O O Zr O O O O O Zr O O O Zr O O", "tags": "111101100011101111100011001001100010010001111001001111000110010000110111121221211111212122211222211112121211212212112211112112211122112222221222111111111111111111111111111111111111", "positions_angstrom": [[8.733, 8.813, 12.159], [8.495, 10.377, 12.148], [6.121, 7.526, 11.932], [2.2, 7.123, 9.689], [8.864, 7.868, 6.595], [10.19, 1.958, 12.035], [1.153, 6.04, 10.262], [5.533, 2.681, 6.932], [7.373, 4.471, 6.292], [2.384, 2.802, 9.148], [3.46, 7.842, 15.337], [9.358, 3.924, 10.557], [5.078, 4.776, 11.872], [10.433, 10.126, 8.823], [3.884, 9.867, 10.422], [8.72, 1.263, 9.983], [9.006, 8.121, 10.641], [3.382, 1.849, 9.966], [7.886, 7.431, 9.635], [9.747, 3.645, 5.644], [7.304, 3.575, 8.737], [9.928, 2.061, 6.024], [3.504, 5.068, 12.081], [0.96, 8.194, 15.379], [4.35, 5.27, 9.052], [6.373, 3.944, 7.443], [2.766, 9.773, 12.991], [0.784, 9.171, 7.811], [3.167, 4.187, 8.933], [2.239, 4.888, 13.032], [2.528, 4.336, 14.491], [6.188, 0.344, 5.914], [8.029, 0.079, 7.759], [1.421, 7.861, 8.497], [0.171, 3.269, 11.224], [2.064, 2.247, 7.685], [4.922, 0.519, 8.266], [6.036, 1.886, 12.29], [10.311, 8.581, 6.674], [8.949, 4.845, 6.425], [3.718, 6.763, 9.132], [1.694, 6.388, 13.382], [10.135, 8.489, 12.84], [8.551, 4.478, 9.287], [4.517, 0.721, 9.84], [1.906, 10.106, 7.128], [2.13, 1.106, 6.551], [8.764, 1.339, 11.595], [5.07, 1.144, 6.766], [5.334, 5.141, 7.784], [3.419, 9.039, 11.733], [4.702, 8.192, 12.238], [5.691, 1.17, 10.866], [7.974, 5.858, 9.847], [7.746, 10.481, 6.153], [3.649, 1.097, 5.968], [9.071, 6.394, 5.92], [5.282, 4.835, 10.284], [5.675, 0.921, 13.544], [9.815, 1.931, 7.653], [0.899, 1.515, 5.553], [5.322, 3.321, 12.482], [9.45, 4.824, 7.982], [9.256, 0.728, 8.592], [8.181, 7.773, 8.08], [7.981, 8.925, 5.714], [2.285, 8.051, 11.056], [7.602, 2.256, 12.197], [8.751, 1.072, 5.436], [5.39, 1.099, 15.155], [6.456, 7.799, 10.328], [1.041, 2.868, 9.963], [5.632, 2.693, 17.948], [7.369, 9.212, 24.976], [4.829, 4.731, 18.084], [9.119, 6.628, 23.877], [5.616, 1.376, 23.874], [3.787, 4.856, 21.372], [5.617, 6.625, 23.878], [8.892, 3.874, 20.964], [7.274, 5.187, 21.223], [8.869, 8.896, 21.692], [9.317, 2.196, 19.908], [5.888, 9.86, 17.897], [2.116, 10.507, 25.345], [7.418, 6.85, 19.803], [0.372, 5.219, 23.398], [2.063, 6.238, 21.665], [0.368, 9.214, 24.977], [2.117, 6.626, 23.881], [0.364, 10.468, 23.392], [2.395, 1.138, 21.601], [2.067, 3.714, 21.454], [3.866, 10.463, 23.39], [0.368, 3.962, 24.978], [7.369, 2.489, 23.586], [2.115, 2.812, 25.402], [5.522, 6.42, 21.629], [10.683, 5.022, 17.854], [4.057, 0.906, 19.663], [10.706, 5.552, 15.791], [9.119, 8.063, 25.404], [9.59, 10.102, 16.933], [5.617, 10.504, 25.347], [7.718, 0.107, 17.835], [0.369, 7.745, 23.586], [0.47, 3.624, 19.53], [5.569, 6.732, 17.976], [9.116, 10.505, 25.351], [3.918, 10.241, 21.383], [9.119, 1.377, 23.876], [3.868, 9.212, 24.975], [9.293, 7.776, 20.166], [2.117, 8.066, 25.405], [5.671, 1.117, 21.734], [5.715, 9.192, 20.904], [7.37, 10.462, 23.391], [3.867, 7.738, 23.589], [2.74, 8.704, 21.291], [3.71, 8.609, 18.95], [1.602, 6.736, 17.63], [5.386, 7.534, 19.844], [0.367, 2.496, 23.584], [2.198, 2.227, 19.954], [0.552, 8.641, 19.369], [7.368, 7.739, 23.587], [9.114, 5.254, 25.348], [2.137, 7.474, 19.907], [9.026, 1.229, 21.602], [9.141, 6.272, 21.714], [5.618, 2.812, 25.401], [3.864, 5.211, 23.395], [0.326, 4.87, 21.317], [5.601, 3.814, 21.64], [7.365, 5.213, 23.393], [3.867, 2.489, 23.587], [5.616, 5.254, 25.351], [3.866, 3.961, 24.978], [9.119, 2.813, 25.404], [2.115, 1.378, 23.873], [0.342, 6.128, 19.767], [5.618, 8.063, 25.401], [7.368, 3.96, 24.976], [2.117, 5.255, 25.357], [2.443, 9.564, 14.99], [10.774, 8.453, 17.284], [5.644, 2.456, 20.075], [0.757, 3.236, 16.903], [0.284, 6.811, 11.978], [7.942, 6.743, 15.628], [9.366, 5.798, 12.788], [7.544, 10.265, 21.267], [6.012, 5.973, 12.431], [3.944, 10.316, 17.895], [6.816, 1.114, 15.988], [7.369, 1.296, 19.616], [7.378, 3.112, 16.7], [6.291, 4.794, 16.644], [3.815, 6.084, 19.692], [0.51, 1.162, 19.276], [8.242, 9.396, 19.3], [9.008, 5.404, 14.708], [2.23, 6.374, 15.669], [6.492, 4.465, 19.465], [2.664, 1.75, 17.778], [8.73, 4.601, 17.638], [1.917, 9.838, 17.162], [2.738, 2.857, 15.976], [9.354, 7.146, 17.948], [8.208, 3.64, 14.985], [7.372, 8.159, 12.742], [4.625, 2.508, 15.351], [4.31, 10.489, 15.725], [7.493, 6.295, 17.507], [3.207, 4.748, 16.892], [1.019, 4.162, 12.262], [8.88, 1.928, 17.767], [0.541, 1.202, 17.192], [3.851, 3.54, 19.674], [1.662, 1.187, 15.351]]}, "run_times": ["melt and quench of 2 cells with the learned potential PET-MAD, 64 runs (180 atoms): 3,702 to 5,894 s each on 4 vCPUs (AMD EPYC, Intel Xeon).", "r²SCAN relaxation, 128 runs (180 atoms): 91 to 1,520 s each on 16 vCPUs (AMD EPYC, Intel Xeon).", "HSE06 single point, 4 runs (180 atoms): 464 to 622 s each on 16 vCPUs (AMD EPYC)."]}